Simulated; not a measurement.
{"formula": "C20H17N3O3", "space_group": "P1", "property": "Bader charges", "method": {"name": "r²SCAN+rVV10, with Bader's analysis of the density", "program": "our DFT code", "known_error": "In our tests on over 100 crystals, our DFT code's and VASP's mean charges of an element differed by 0.01 e in the median, and by about 0.3 e at most, in perchlorates, where our DFT code's match a calculation with all the electrons."}, "notes": ["Sites are numbered by element in the order of the structure's list, and are given only where an element's atoms differ by 0.05 e or more.", "A Bader charge is not an oxidation state: in a salt it's usually smaller, and in an alloy it also counts how the atoms share the space.", "Our own script averages the atoms' charges, and gives any maximum of the density on a bond between two like atoms of a non-metal or metalloid to those atoms.", "The remaining notes are on the crystal's structure and ground state.", "In a crystal of molecules, the gap in r²SCAN+rVV10 was typically 35 to 45% narrower than by G₀W₀ in our tests."], "structure": {"cell": {"a": 5.413, "b": 8.821, "c": 9.292, "alpha": 68.12, "beta": 79.55, "gamma": 82}, "sites": [["C", "1a", 0, 0, 0], ["C", "1a", 0.0194, 0.1778, 0.5335], ["C", "1a", 0.1089, 0.2613, -0.0042], ["C", "1a", 0.1073, 0.6894, 0.535], ["C", "1a", 0.134, 0.6894, 0.3832], ["C", "1a", 0.2113, 0.9865, 0.8944], ["C", "1a", 0.271, 0.7725, 0.5732], ["C", "1a", 0.3204, 0.2471, 0.8903], ["C", "1a", 0.3204, 0.7738, 0.2697], ["C", "1a", 0.3717, 0.1115, 0.8418], ["C", "1a", 0.4539, 0.861, 0.4598], ["C", "1a", 0.4765, 0.864, 0.306], ["C", "1a", 0.6031, 0.2211, 0.2283], ["C", "1a", 0.6027, 0.3679, 0.4094], ["C", "1a", 0.6715, 0.952, 0.1864], ["C", "1a", 0.6967, 0.3965, 0.5255], ["C", "1a", 0.7159, 0.2441, 0.3545], ["C", "1a", 0.9066, 0.3013, 0.5879], ["C", "1a", 0.9241, 0.1487, 0.4175], ["C", "1a", 0.9527, 0.1332, 0.0512], ["H", "1a", -0.0397, 0.6248, 0.6237], ["H", "1a", 0.0113, 0.6212, 0.3541], ["H", "1a", 0.0684, 0.3652, 0.0342], ["H", "1a", 0.1821, 0.1032, 0.5818], ["H", "1a", 0.2522, 0.8813, 0.8584], ["H", "1a", 0.2565, 0.7675, 0.6925], ["H", "1a", 0.3457, 0.7711, 0.1524], ["H", "1a", 0.4503, 0.3424, 0.8463], ["H", "1a", 0.4108, 0.1845, 0.2711], ["H", "1a", 0.5417, 0.1034, 0.7622], ["H", "1a", 0.44, 0.4419, 0.3604], ["H", "1a", 0.5828, 0.9229, 0.4918], ["H", "1a", 0.5946, 0.3372, 0.129], ["H", "1a", 0.6062, 0.4929, 0.5675], ["H", "1a", 0.8032, 0.7799, 0.0721], ["H", "1a", 0.9811, 0.3228, 0.6787], ["H", "1a", 1.0123, 0.0505, 0.3773], ["O", "1a", 0.6516, 0.5446, 0.8684], ["O", "1a", 0.7453, 0.7941, 0.8118], ["O", "1a", 0.7751, 0.6121, 0.0448], ["N", "1a", 0.7231, 0.6513, 0.9056], ["N", "1a", 0.743, 0.1003, 0.1656], ["N", "1a", 0.8196, 0.8924, 0.0848]], "relaxed_in": "r²SCAN+rVV10", "starting_structure": "a measured one from the Crystallography Open Database"}, "values": {"mean_charges_e": {"C": 0.09, "H": 0.11, "O": -0.58, "N": -0.6}, "charges_of_unlike_sites_e": {"C1": 0.41, "C2": -0.03, "C3": 0.0, "C4": -0.03, "C5": -0.04, "C6": 0.01, "C7": -0.01, "C8": -0.03, "C9": -0.03, "C10": -0.02, "C11": -0.04, "C12": 0.0, "C13": 0.32, "C14": -0.03, "C15": 1.08, "C16": -0.05, "C17": -0.04, "C18": -0.04, "C19": -0.06, "C20": 0.37, "H1": 0.1, "H2": 0.07, "H3": 0.11, "H4": 0.05, "H5": 0.08, "H6": 0.07, "H7": 0.07, "H8": 0.1, "H9": 0.07, "H10": 0.09, "H11": 0.05, "H12": 0.09, "H13": 0.13, "H14": 0.06, "H15": 0.57, "H16": 0.06, "H17": 0.05, "O1": -0.56, "O2": -0.55, "O3": -0.63, "N1": 0.87, "N2": -1.32, "N3": -1.36}, "mean_basin_volumes_Å3": {"C": 10.4, "H": 5.9, "O": 17.2, "N": 10.0}}, "ground_state": {"method": "r²SCAN+rVV10", "program": "our DFT code", "energy_above_hull_meV_per_atom": 275, "magnetic_order": "none"}, "notes_on_the_results": {"notes": ["The basins leave out 3% of the cell, where the density is under 0.001 electrons per bohr³.", "The remaining notes are on the crystal's structure and ground state.", "Its volume ends 10% smaller than in the measured structure from which it began. The calculation leaves out thermal and zero-point expansion."]}, "run_times": {"this_property": ["Our DFT code, r²SCAN+rVV10 single point with Bader charges (43 atoms, 112 k-points): 35 s on 16 vCPUs (AMD EPYC)."]}}